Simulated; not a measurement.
{"material": "amorphous SiO₂/largely crystalline HfO₂ with an oxide layer of 75% Ca and 25% Sc", "family": "dipole layers between amorphous silica and largely crystalline hafnia", "design": {"dopant": "Ca", "codopant": "Sc", "share": 25}, "added_cations_1e14_per_cm2": {"Ca": 5.44, "Sc": 1.81}, "method": "Learned potentials made this structure. NEP89 quenched the two films, and PET-MAD relaxed them, and then, with every mass set to 25 u, melted the middle of the stack at 5000 K, held it at 3200 K for 4.5 ps, cooled it to 1400 K in 9 ps and then to 100 K, and relaxed it. r²SCAN at 500 eV (PAW, Γ point, dipole correction) then relaxed it for up to 12 steps, towards 0.12 eV/Å. Atoms tagged 0 stayed where the potentials put them, and those tagged 2 moved as one body. The undoped stacks' and crystalline oxides' values were calculated beforehand in the DFT code, with the same PAW files. A threshold shift is the vacuum step of a blank, which is the same stack with a layer of HfO₂, less this stack's.", "check_against_measurements": "This method missed its check: for six elements, differences between mean shifts were 0.32 V off, where 0.25 was allowed and predicting no change gives 0.44. That supports a large change's direction, and not its size. The other quantities are unchecked. No measured shift was compared for Ca. Measured with Sc alone, in other stacks: −0.05 V for a whole film of its oxide, with fixed charge taken out (Adachi et al., ECS Transactions 11(4), 157, 2007).", "limits": "There is no silicon channel, gate metal or fixed charge, and the layer was put at the interface by hand. The potentials have no explicit long-range electrostatics. PET-MAD's energies favour large dipoles more than r²SCAN's do, so it probably exaggerates differences between layers. The slab's free faces can set its gap. The melt's height is fixed by an assumed volume for each oxide, which the added thickness mostly repeats.", "note": "This is one small glass. Its step scatters from glass to glass by 0.6 to 1.2 V, depending on the layer, so only the mean of many is a prediction. A state's shares are as the DFT code divides it among the atoms, and another division would give other shares.", "zero_of_the_shifts": "The blank only adds HfO₂ to HfO₂, which should shift nothing, yet its vacuum step lies 0.26 ± 0.05 V from that of the stack with no layer, for an unknown cause. So the zero of these shifts is unsure by about that much, and those from the blank were mostly more negative than the measured ones.", "threshold_shift_of_all_cells_V": {"mean": -0.64, "standard_error": 0.078, "cells": 128, "mean_from_the_stack_with_no_layer": -0.376}, "r2SCAN": {"vacuum_step_hafnia_less_silica_eV": 0.328, "slab_gap_eV": 3.773, "highest_filled_state_shares": {"O": 0.94, "Si": 0.01, "Hf": 0.04, "Ca": 0.01, "Sc": 0.0}, "lowest_empty_state_shares": {"O": 0.67, "Si": 0.3, "Hf": 0.0, "Ca": 0.02, "Sc": 0.01}, "threshold_shift_V": -2.15, "largest_force_left_eV_per_angstrom": 0.092, "dopants": {"Ca": {"effective_coordination_number": 5.02, "oxygen_bond_angstrom": 2.351, "share_of_its_oxygens_on_Si": 0.52, "share_of_its_oxygens_on_Hf": 0.56}, "Sc": {"effective_coordination_number": 4.69, "oxygen_bond_angstrom": 2.04, "share_of_its_oxygens_on_Si": 0.3, "share_of_its_oxygens_on_Hf": 0.6}}, "Si_O_Si_bridges": 43, "oxygens_on_one_Si": 10, "O_O_bonds": 0}, "structure_from_the_learned_potentials": {"cell_angstrom": [10.5, 10.5, 29.0], "elements": "O O Si O O O O O O Si Si Si Si O O Si O Si O O O Si Si O O Si O O Si O O O O Si O Si Si O O Si O O O O O O O O Si O O O Si O O O O Si Si Si Si O Si Si O O O O O Si O O Hf O O Hf O Hf Hf O O O Hf Hf O O Hf O Hf O Hf O O O Hf O Hf O O O O O Hf O O O O O O O O O O O O O O O O Hf O O Hf Hf O O O Hf O O Hf Hf O O O Hf O O Hf Hf O Hf Hf Hf O O O O Ca Ca Sc O O O Ca Ca O Ca Sc O Ca", "tags": "11001001010010001110111011101010100111100110100101100101011000010011101021212121212121112222221211111221222211121111211111121122221122221221212211111111111111111", "positions_angstrom": [[9.951, 3.954, 15.036], [4.339, 8.555, 10.119], [0.344, 5.976, 6.386], [9.718, 9.804, 5.575], [3.515, 3.98, 10.169], [4.152, 6.838, 8.073], [7.251, 0.693, 5.459], [8.865, 4.34, 11.609], [0.529, 8.757, 7.694], [6.405, 1.096, 10.938], [0.458, 9.596, 9.066], [3.5, 6.407, 6.646], [5.685, 5.264, 12.003], [6.832, 5.11, 6.936], [0.654, 3.058, 8.118], [5.507, 4.121, 6.805], [6.928, 10.457, 9.92], [9.339, 8.458, 11.383], [7.943, 5.575, 9.347], [6.113, 8.684, 8.079], [1.917, 2.069, 10.298], [4.988, 3.473, 9.86], [8.255, 5.683, 10.934], [4.323, 5.068, 6.189], [0.184, 8.576, 12.335], [1.657, 8.988, 11.803], [5.31, 4.615, 13.37], [5.189, 3.599, 8.313], [0.572, 2.075, 9.395], [5.562, 2.706, 5.933], [7.042, 6.191, 11.873], [8.28, 10.356, 7.662], [5.598, 0.491, 12.181], [6.818, 10.139, 8.346], [4.544, 0.043, 5.543], [10.208, 2.392, 14.581], [2.352, 3.443, 11.137], [4.872, 8.271, 12.744], [9.637, 9.17, 9.94], [5.759, 1.071, 6.096], [3.595, 9.379, 7.693], [4.523, 6.132, 11.256], [5.184, 1.876, 10.162], [9.48, 6.137, 7.316], [1.985, 4.596, 14.173], [8.721, 3.647, 7.666], [3.735, 7.748, 5.684], [1.653, 9.35, 10.164], [0.486, 8.895, 6.059], [9.815, 2.226, 10.375], [9.409, 6.819, 11.161], [1.92, 6.02, 6.864], [4.563, 8.34, 8.497], [7.533, 2.058, 11.513], [1.916, 9.595, 5.615], [6.05, 4.168, 10.819], [0.292, 7.362, 5.49], [4.106, 7.638, 11.527], [2.579, 3.068, 14.037], [8.717, 0.44, 6.191], [3.476, 9.358, 6.065], [0.119, 4.393, 5.908], [10.071, 3.192, 6.902], [8.997, 2.733, 11.671], [9.642, 1.796, 6.189], [0.574, 0.648, 8.69], [2.471, 7.547, 11.826], [9.513, 2.215, 13.097], [3.046, 2.792, 12.467], [8.234, 5.179, 7.803], [8.101, 9.004, 12.178], [5.866, 0.78, 7.692], [6.623, 5.94, 22.014], [8.496, 8.323, 17.654], [4.874, 7.053, 21.723], [6.587, 6.946, 18.13], [6.622, 4.566, 23.486], [4.904, 4.224, 19.342], [1.376, 3.276, 23.114], [6.673, 0.494, 19.892], [3.125, 4.567, 23.485], [6.628, 5.724, 19.85], [8.375, 8.526, 23.11], [1.252, 9.818, 19.344], [1.377, 9.781, 21.528], [1.182, 0.576, 17.789], [8.386, 4.304, 19.483], [8.367, 0.574, 17.866], [3.123, 5.94, 22.012], [3.124, 9.816, 23.486], [10.124, 0.693, 22.01], [10.124, 4.569, 23.487], [3.125, 2.126, 23.541], [6.625, 7.376, 23.539], [10.12, 7.039, 18.272], [1.376, 4.53, 21.53], [8.27, 4.775, 16.152], [1.255, 5.676, 18.078], [3.089, 3.174, 19.36], [10.082, 5.732, 19.921], [10.13, 6.231, 16.177], [8.373, 4.531, 21.531], [8.375, 3.276, 23.114], [10.074, 8.516, 19.66], [10.124, 2.128, 23.538], [3.124, 7.375, 23.537], [4.874, 1.804, 21.724], [10.124, 7.379, 23.538], [1.584, 8.186, 18.165], [3.119, 5.751, 19.841], [6.696, 8.493, 19.489], [8.373, 9.78, 21.526], [6.768, 10.449, 14.703], [10.085, 0.54, 19.819], [4.6, 8.187, 18.131], [2.92, 5.976, 16.229], [8.374, 7.055, 21.723], [1.094, 3.275, 17.295], [6.685, 3.182, 19.696], [5.019, 9.798, 19.311], [8.398, 5.767, 18.079], [5.144, 3.149, 17.634], [10.087, 1.801, 17.916], [6.624, 0.69, 22.014], [8.429, 3.266, 17.624], [3.128, 0.028, 19.806], [10.124, 9.819, 23.48], [1.376, 8.526, 23.11], [4.874, 9.778, 21.529], [1.376, 1.807, 21.723], [8.369, 9.651, 19.369], [1.408, 4.212, 19.449], [4.875, 4.528, 21.528], [6.625, 2.126, 23.54], [6.625, 9.817, 23.485], [4.875, 8.524, 23.112], [1.292, 2.122, 14.352], [8.374, 1.807, 21.722], [3.124, 0.69, 22.014], [1.153, 4.941, 16.108], [1.374, 7.056, 21.722], [3.129, 6.798, 18.037], [10.123, 5.941, 22.014], [4.875, 3.275, 23.112], [10.164, 3.143, 19.523], [2.396, 10.132, 12.548], [3.768, 2.726, 15.06], [6.857, 6.26, 16.167], [0.822, 5.958, 12.672], [5.01, 4.848, 15.672], [6.614, 1.851, 18.161], [5.136, 0.5, 17.774], [9.709, 1.395, 15.735], [1.144, 4.405, 11.305], [3.496, 0.474, 10.951], [3.251, 1.83, 17.399], [7.008, 3.593, 15.315], [5.887, 2.095, 14.181], [6.423, 9.397, 13.16], [4.938, 5.696, 17.94], [8.493, 9.945, 15.937]]}, "structure_after_r2SCAN": {"cell_angstrom": [10.5, 10.5, 29.0], "elements": "O O Si O O O O O O Si Si Si Si O O Si O Si O O O Si Si O O Si O O Si O O O O Si O Si Si O O Si O O O O O O O O Si O O O Si O O O O Si Si Si Si O Si Si O O O O O Si O O Hf O O Hf O Hf Hf O O O Hf Hf O O Hf O Hf O Hf O O O Hf O Hf O O O O O Hf O O O O O O O O O O O O O O O O Hf O O Hf Hf O O O Hf O O Hf Hf O O O Hf O O Hf Hf O Hf Hf Hf O O O O Ca Ca Sc O O O Ca Ca O Ca Sc O Ca", "tags": "11001001010010001110111011101010100111100110100101100101011000010011101021212121212121112222221211111221222211121111211111121122221122221221212211111111111111111", "positions_angstrom": [[10.281, 4.426, 14.642], [4.355, 8.486, 10.116], [0.344, 5.976, 6.386], [9.718, 9.804, 5.575], [3.445, 4.044, 10.007], [4.152, 6.838, 8.073], [7.251, 0.693, 5.459], [8.819, 4.381, 11.523], [0.529, 8.757, 7.694], [6.395, 1.117, 10.958], [0.458, 9.596, 9.066], [3.5, 6.407, 6.646], [5.698, 5.28, 11.992], [6.832, 5.11, 6.936], [0.654, 3.058, 8.118], [5.507, 4.121, 6.805], [6.926, 10.51, 9.91], [9.297, 8.476, 11.336], [7.894, 5.616, 9.309], [6.113, 8.684, 8.079], [1.855, 2.138, 10.375], [4.933, 3.486, 9.846], [8.224, 5.732, 10.885], [4.323, 5.068, 6.189], [0.121, 8.563, 12.304], [1.603, 9.016, 11.817], [5.513, 4.568, 13.365], [5.189, 3.599, 8.313], [0.567, 2.073, 9.397], [5.562, 2.706, 5.933], [7.011, 6.251, 11.804], [8.28, 10.356, 7.662], [5.636, 0.512, 12.226], [6.818, 10.139, 8.346], [4.544, 0.043, 5.543], [10.463, 2.802, 14.382], [2.35, 3.571, 11.082], [4.864, 8.387, 12.751], [9.606, 9.192, 9.9], [5.759, 1.071, 6.096], [3.595, 9.379, 7.693], [4.437, 6.126, 11.432], [5.146, 1.903, 10.214], [9.48, 6.137, 7.316], [2.404, 4.887, 14.056], [8.721, 3.647, 7.666], [3.735, 7.748, 5.684], [1.621, 9.364, 10.187], [0.486, 8.895, 6.059], [9.748, 2.252, 10.286], [9.382, 6.846, 11.095], [1.92, 6.02, 6.864], [4.563, 8.34, 8.497], [7.536, 2.076, 11.557], [1.916, 9.595, 5.615], [5.991, 4.222, 10.771], [0.292, 7.362, 5.49], [4.093, 7.68, 11.571], [2.883, 3.333, 13.944], [8.717, 0.44, 6.191], [3.476, 9.358, 6.065], [0.119, 4.393, 5.908], [10.071, 3.192, 6.902], [8.996, 2.787, 11.607], [9.642, 1.796, 6.189], [0.574, 0.648, 8.69], [2.46, 7.616, 11.866], [9.658, 2.378, 13.005], [3.247, 2.991, 12.344], [8.234, 5.179, 7.803], [8.042, 9.016, 12.108], [5.866, 0.78, 7.692], [7.016, 6.494, 21.806], [8.891, 8.818, 17.43], [5.267, 7.608, 21.514], [6.985, 7.458, 17.914], [7.014, 5.121, 23.278], [5.284, 4.75, 19.158], [1.768, 3.83, 22.906], [7.057, 1.022, 19.685], [3.518, 5.122, 23.276], [7.038, 6.272, 19.632], [8.767, 9.081, 22.901], [1.64, 10.323, 19.14], [1.769, 10.336, 21.319], [1.54, 1.057, 17.581], [8.776, 4.842, 19.285], [8.736, 1.072, 17.68], [3.515, 6.494, 21.803], [3.516, 10.371, 23.278], [10.517, 1.248, 21.802], [10.516, 5.124, 23.278], [3.517, 2.68, 23.332], [7.017, 7.93, 23.33], [10.515, 7.559, 18.06], [1.768, 5.085, 21.322], [8.648, 5.227, 15.94], [1.636, 6.18, 17.857], [3.464, 3.714, 19.182], [10.471, 6.277, 19.703], [10.52, 6.648, 15.889], [8.765, 5.086, 21.323], [8.767, 3.83, 22.905], [10.456, 9.028, 19.439], [10.517, 2.682, 23.33], [3.516, 7.93, 23.328], [5.267, 2.359, 21.515], [10.517, 7.933, 23.329], [1.974, 8.685, 17.966], [3.504, 6.299, 19.627], [7.088, 9.007, 19.255], [8.765, 10.335, 21.318], [7.057, 10.666, 14.595], [10.474, 1.062, 19.615], [4.978, 8.702, 17.919], [3.325, 6.417, 16.03], [8.766, 7.61, 21.514], [1.46, 3.749, 17.08], [7.069, 3.725, 19.491], [5.414, 10.312, 19.099], [8.792, 6.272, 17.838], [5.494, 3.651, 17.452], [10.462, 2.3, 17.761], [7.016, 1.245, 21.805], [8.831, 3.772, 17.458], [3.52, 0.56, 19.552], [10.516, 10.374, 23.271], [1.768, 9.081, 22.902], [5.266, 10.332, 21.32], [1.768, 2.362, 21.515], [8.75, 10.17, 19.176], [1.787, 4.746, 19.273], [5.268, 5.083, 21.32], [7.017, 2.68, 23.331], [7.017, 10.372, 23.276], [5.267, 9.078, 22.904], [1.521, 2.462, 14.125], [8.766, 2.361, 21.514], [3.516, 1.245, 21.806], [1.573, 5.396, 15.93], [1.766, 7.61, 21.513], [3.526, 7.307, 17.814], [10.516, 6.496, 21.806], [5.268, 3.829, 22.904], [10.557, 3.678, 19.346], [2.189, 10.166, 12.679], [4.027, 2.87, 14.958], [7.232, 6.684, 15.911], [0.743, 6.024, 12.768], [5.378, 5.176, 15.606], [7.014, 2.374, 17.971], [5.566, 0.995, 17.555], [9.997, 1.924, 15.628], [1.145, 4.511, 11.35], [3.478, 0.762, 11.465], [3.619, 2.248, 17.304], [7.413, 3.937, 15.202], [6.229, 2.36, 14.184], [6.484, 9.447, 13.254], [5.338, 6.207, 17.739], [8.885, 10.415, 15.748]]}, "run_times": ["melt and quench of 2 cells with the learned potential PET-MAD, 64 runs (161 atoms): 2,062 to 7,058 s each on 4 vCPUs (AMD EPYC, Intel Xeon).", "r²SCAN relaxation, 128 runs (161 atoms): 92 to 856 s each on 16 vCPUs (AMD EPYC, Intel Xeon).", "HSE06 single point, 4 runs (161 atoms): 427 to 442 s each on 16 vCPUs (AMD EPYC)."]}